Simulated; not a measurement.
{"formula": "Re3Fe2", "space_group": "P4_132", "property": "magnetic moments under pressure", "method": {"name": "r²SCAN, from cells of slightly less and more volume with the shape and atoms relaxed, at 0 K", "program": "dft", "known_error": "In our tests of r²SCAN on three strongly magnetic metals, the net moment's fall with pressure was within 12% of the measured one in two of them, but three times too small in YFe₂, and in 29 crystals whose d ln m/d ln V was 1 or more, another meta-GGA found no magnetic order in half, and typically differed by a factor of two in the rest."}, "notes": ["The values leave out spin–orbit coupling.", "The remaining notes are on the crystal's structure and ground state.", "r²SCAN puts the magnetic metals Cr, Fe and Co too low in energy beside many of their compounds, so one that has been made can seem unstable, most of all where that element is among its competing phases.", "r²SCAN can give a metal moments that are too large, or that the real one lacks, and can choose the wrong order."], "values": {"log_moment_slope_with_log_volume": 1.99, "hydrostatic_bulk_modulus_GPa": 293}, "structure": {"cell": {"a": 6.418}, "sites": [["Re", "12d", 0.125, 0.1989, 0.4489], ["Fe", "8c", 0.0606, 0.0606, 0.0606]], "relaxed_in": "r²SCAN", "starting_structure": "a calculated one from the Materials Project"}, "ground_state": {"method": "r²SCAN", "program": "dft", "energy_above_hull_meV_per_atom": 100, "magnetic_order": "ferromagnetic"}, "notes_on_the_results": {"notes": ["With 2% less and more volume (steps of 0.02 in ln V), and the shape and atoms relaxed, in the same magnetic order, the pressure changes by +6.17 and −5.54 GPa, which is a bulk modulus of 293 GPa.", "The integral of the spin density's size, which is 1.07 μB per atom, changes by −3.93% when squeezed and by +4.02% when stretched, so d ln m/d ln V is 1.99. The net moment changes by −0.129 and +0.145 μB per formula unit."]}, "run_times": {"this_property": ["r²SCAN relaxation in a fixed cell, 3 runs (20 atoms, 500 k-points, spin-polarised): from 48 s to 86 s (both of those: 3 steps) on 16 vCPUs (Intel Xeon), summing to 3.3 min."]}}